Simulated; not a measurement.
{"formula": "Sc8PSe4S3", "space_group": "R-3m", "property": "plasma frequency and Fermi velocity", "method": {"name": "r²SCAN", "program": "The DFT code and BoltzTraP2 26.3.1", "known_error": "In our tests on 28 metals, its plasma frequencies missed the measured ones by 13% in the median and were mostly too high, most of all in the magnets Fe and FeSn, at 1.7 and 2.6 times the measured."}, "notes": ["BoltzTraP2 interpolated the bands from 1313 irreducible k-points. The sums over the Fermi surface are at 300 K, without spin–orbit coupling. The plasma frequency is Drude's, unscreened. All electrons are taken to have one mean free path λ, which isn't calculated. Correlations that make electrons heavier are left out."], "structure": {"cell": {"a": 7.534, "c": 18.726}, "sites": [["Sc", "6c", 0, 0, 0.2594], ["Sc", "18h", 0.1644, 0.8356, 0.074], ["P", "3a", 0, 0, 0], ["Se", "3b", 0, 0, 0.5], ["Se", "9d", 0.5, 0, 0.5], ["S", "9e", 0.5, 0, 0]], "relaxed_in": "r²SCAN", "starting_structure": "a calculated one from the Alexandria database"}, "values": {"plasma_frequency_eV": 3.54, "rms_fermi_velocity_1e5_m_per_s": 4.43, "resistivity_times_mean_free_path_1e-16_ohm_m2": 19.1, "lowest_plasma_frequency_eV": 2.75, "highest_plasma_frequency_eV": 3.87, "resistivity_times_mean_free_path_along_best_axis_1e-16_ohm_m2": 16.2, "resistivity_times_mean_free_path_along_worst_axis_1e-16_ohm_m2": 29.7}, "ground_state": {"method": "r²SCAN", "program": "dft", "energy_above_hull_meV_per_atom": 27, "magnetic_order": "none"}, "notes_on_the_results": {"notes": ["The plasma frequency is 3.87 eV in the ab plane and 2.75 along c, with a root mean square of 3.54. On their own k-mesh, these sums have 0.47 states per eV and atom at the Fermi level.", "The resistivity times λ is 16.2 × 10⁻¹⁶ Ω m² in the ab plane and 29.7 along c, with a harmonic mean of 19.1."]}, "run_times": {"this_property": ["r²SCAN single point with band energies, 9 runs (16 atoms, 196 k-points): from 10 s (bands at 32 k-points) to 71 s (bands at 1,313 k-points) on 16 vCPUs (AMD EPYC), summing to 4.8 min.", "BoltzTraP2, band interpolation and Boltzmann transport, 5 runs (16 atoms, 8 bands): from 4 s (32 irreducible k-points) to 13 s (1,313 irreducible k-points) on 4 vCPUs (AMD EPYC), summing to 33 s.", "Together these used 80 vCPU-minutes."]}}